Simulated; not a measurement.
{"formula": "MnGeS3", "space_group": "P2_1/c", "property": "lattice thermal conductivity", "of": {"temperature_K": 600}, "method": {"name": "the phonons' Boltzmann equation with three-phonon, four-phonon and isotope scattering but none by spins, and wave-like tunnelling between branches, on forces from r²SCAN+rVV10", "program": "The DFT code, phono3py 4.13 and FourPhonon 1.3, with our own scripts for the force constants", "known_error": "Our test against measurement left out runs that failed such a check."}, "notes": ["The crystal is taken as perfectly ordered, and any mixing of its elements on one kind of site, as in a solid solution, would usually lower the conductivity, and greatly if their masses differ widely.", "The forces are those of the antiferromagnetic state that was calculated, at 0 K. Heat that the spins carry is left out, and so is their scattering of phonons. That scattering would lower the lattice's part, above all where the spins are disordered. In our test at 300 K, MnF₂, MnO and MnTe, and NiO and Fe₂O₃ with a U, came out at 0.7 to 1.4 times their measured conductivities, but Cr₂O₃ at 3.4 times.", "An element's sites are numbered in the order in which the structure lists them.", "Wavevectors q are in the reciprocal axes of the conventional cell.", "The remaining notes are on the crystal's structure and ground state.", "A non-collinear magnetic order, of which none was calculated, may be lower.", "Without a U, the gap in r²SCAN+rVV10 of a compound with moments on an open d shell can be several times too narrow.", "r²SCAN+rVV10 can choose the wrong magnetic order, or give one to a crystal that really has none."], "caution": "Some of these results are doubtful; see the notes after them.", "values": {"conductivity_W_per_m_K": null}, "structure": {"cell": {"a": 8.57, "b": 8.349, "c": 6.698, "beta": 93.41}, "sites": [["Mn", "4e", 0.011, 0.066, 0.2147], ["Ge", "4e", 0.3041, 0.6971, 0.4934], ["S", "4e", 0.0816, 0.6631, 0.9577], ["S", "4e", 0.2148, 0.0532, 0.9764], ["S", "4e", 0.4651, 0.7544, 0.7534]], "relaxed_in": "r²SCAN+rVV10", "starting_structure": "a calculated one from the Open Quantum Materials Database"}, "ground_state": {"method": "r²SCAN+rVV10", "program": "dft", "energy_above_hull_meV_per_atom": 62, "magnetic_order": "antiferromagnetic"}, "notes_on_the_results": {"notes": ["The conductivity isn't settled, since much of the heat would pass by tunnelling between modes, which this method overestimates in a crystal of weakly bound layers, chains or molecules.", "The solution itself came to 0.99 W/(m K), as a mean over directions. That and the figures below may be far off, and count as no values. The force constants were fitted to the forces in 36 randomly displaced supercells, with Born charges found by perturbation theory with PBEsol+U, on the crystal as relaxed in that, with a U of 3.9 eV on Mn.", "By direction, the solution came to 0.47 W/(m K) along a, 0.56 along b and 1.96 along c, and its principal values are 0.46, 0.56 and 1.97. The lowest lies 1° from the normal to b and c. The lowest isn't settled, since much of it is tunnelling between modes, which this method overestimates across weakly bound layers or chains.", "The heat capacity is 1.68 MJ/(m³ K). In displacements as large as classical thermal motion's, the cubic forces are 25% of the harmonic ones. The strongest bonds set that figure, which says little of a loosely held atom. Over all the modes, most of which carry little heat, the phonons' widths are on average 5.8% of their frequencies, and would be 3.5% without four-phonon scattering. Four-phonon collisions make 22% of the scattering of those that carry the heat.", "Half of the heat is carried by phonons below 42 cm⁻¹, and nine tenths below 136, in a spectrum that reaches 443 and whose widest gap runs from 299 to 346. Half is carried by free paths of over 15 nm, in modes that hold 0.68% of the heat capacity. Half is carried by phonons that are faster than 1.9 km/s, and half by those that live longer than 5.3 ps. These medians follow whichever modes still carry the heat, so more scattering can raise them.", "By frequency, in steps of 50 cm⁻¹ from zero, the shares of the heat are 72, 14, 5, 3, 1 and 1%, with 5% above 300. By branch, counted from the lowest at each wavevector, the first 6 carry 18, 22, 37, 3, 1 and 1%, and the other 54 together 20%.", "These are the 8 modes with the largest shares of the heat on this mesh of 343 wavevectors, each with its number of equivalent wavevectors, its frequency, speed and lifetime, and their joint share: branch 3 at q = (0, 1/7, 1/7), ×4, 42 cm⁻¹, 4.8 km/s, 6.5 ps, 3.3%; branch 3 at q = (1/7, 0, 0), ×2, 15 cm⁻¹, 2.6 km/s, 42 ps, 3.0%; branch 3 at q = (0, 0, 1/7), ×2, 40 cm⁻¹, 5.1 km/s, 7.8 ps, 3.0%; branch 3 at q = (1/7, 0, −1/7), ×2, 42 cm⁻¹, 5.0 km/s, 8.7 ps, 2.5%; branch 2 at q = (0, 0, 1/7), ×2, 16 cm⁻¹, 2.5 km/s, 24 ps, 2.3%; branch 3 at q = (1/7, 1/7, 1/7), ×4, 43 cm⁻¹, 4.4 km/s, 5.6 ps, 2.0%; branch 2 at q = (0, 1/7, 1/7), ×4, 19 cm⁻¹, 2.3 km/s, 18 ps, 2.0%; branch 3 at q = (1/7, 1/7, −1/7), ×4, 44 cm⁻¹, 4.6 km/s, 4.8 ps, 2.0%. The modes nearest Γ also stand for the longer waves that the mesh misses, so their shares, and those of the lowest frequencies, depend on the mesh. The four-phonon rates are sampled at random, so the lifetime and share of a mode that is scattered mostly that way can be far off.", "It would be 29% higher without four-phonon scattering, the same with one isotope of each element, and 1% lower by relaxation times, which treat every collision as resisting the flow. Tunnelling between modes gives 23% of it, or 0.22 W/(m K), which is left out of the shares of the heat above. Our own correction for the longest sound waves, which phono3py's mesh samples poorly, gives 11% of the conductivity. In grains of 100 nm, whose walls scatter every phonon, it is 0.85 W/(m K), or 86% as much. That includes 0.22 W/(m K) of tunnelling, which was calculated again with the walls' scattering added to the modes' widths. Of the heat in those grains, tunnelling aside, half is carried below 43 cm⁻¹ and nine tenths below 158, and the lowest three branches carry 71%. Tunnelling isn't calculated again for the mean values without four-phonon scattering and with one isotope of each element, but is held at 0.22 W/(m K).", "By the fitted force constants, the lowest optical mode at Γ is 47 cm⁻¹, with 67% of its kinetic energy on S (62% on S3) and 32% on Ge; and the lowest mode of the waves that double the cell, at q = (1/2, 1/2, 0), is 23 cm⁻¹, with 46% of its kinetic energy on S (21% on S3 and 13% on S2), 39% on Ge and 15% on Mn. Under 40 cm⁻¹ the fit can be off by tens of cm⁻¹, and can hide a weak instability. A mode can be low because its atoms are heavy, so these shares needn't show which atom is held most loosely.", "At 600 K its phonons are strongly damped. Heat then also shifts their frequencies, which is left out, and can change the value by a third or more.", "A separate calculation of its harmonic spectrum, by frozen waves, found no imaginary mode at its own wavevectors.", "The remaining notes are on the crystal's structure and ground state.", "The crystal's relaxation moved far from the starting structure."]}, "run_times": {"this_property": ["Drawing of randomly displaced supercells: 2 s on 4 vCPUs (AMD EPYC).", "r²SCAN+rVV10 single point, 40 runs (spin-polarised): from 29 s (120 atoms, 2 k-points) to 4.1 min (200 atoms, 2×2×2 k-mesh) on 16 vCPUs, summing to 52 min.", "PBEsol+U single point (40 atoms, 12 k-points, spin-polarised): 12 s on 16 vCPUs (AMD EPYC).", "PBEsol+U relaxation, 2 runs (40 atoms, spin-polarised): 26 s (48 k-points, 2 steps) and 30 s (12 k-points, 8 steps) on 16 vCPUs (AMD EPYC).", "PBEsol+U single point with band energies, 3 runs (40 atoms, 48 k-points, spin-polarised): from 42 s (bands at 20 k-points) to 66 s (bands at 47 k-points) on 16 vCPUs (AMD EPYC), summing to 2.8 min.", "PBEsol+U DFPT permittivity and Born charges with their ground state (40 atoms, 16 k-points, further k-points of its own for the field's response, spin-polarised): 4.4 min on 16 vCPUs (AMD EPYC).", "phono3py and FourPhonon, phonon Boltzmann transport with three-phonon scattering and randomly sampled four-phonon processes, after a fit of force constants to given forces (20 atoms, 343 three-phonon q-points): 6.4 min on 16 vCPUs (AMD EPYC).", "Together these used 18 vCPU-hours."]}}